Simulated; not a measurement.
{"formula": "NiZrSnS3", "space_group": "P2_1/m", "property": "band gap", "method": {"name": "HSE06, without phonons or spin–orbit coupling, but for the values that name the coupling", "program": "dft", "known_error": "In our tests on eight compounds of Cr, Fe, Co or Ni without moments, HSE06's gap was always wider than the measured one, by 0.5 to 2.3 eV, about as much as it lay above plain r²SCAN's."}, "notes": ["HSE06's band edges were sought on its k-mesh, at points where the ground state's bands lie at or near their edges, and where its own levels pointed to a narrower gap. So a place that symmetry doesn't fix is usually taken from those bands, and is only rough.", "The change that spin–orbit coupling makes to the gap is from HSE06 made self-consistent with it.", "Coordinates of k are in the reciprocal axes of the conventional cell."], "structure": {"cell": {"a": 7.472, "b": 3.654, "c": 9.31, "beta": 107.64}, "sites": [["Ni", "2e", 0.0533, 0.25, 0.1173], ["Zr", "2e", 0.6854, 0.25, 0.6567], ["Sn", "2e", 0.2047, 0.25, 0.8309], ["S", "2e", 0.0796, 0.25, 0.3615], ["S", "2e", 0.5634, 0.25, 0.3606], ["S", "2e", 0.7634, 0.25, 0.9384]], "relaxed_in": "r²SCAN+rVV10", "starting_structure": "a calculated one from the Alexandria database"}, "values": {"band_gap_eV": 0.76, "gap_type": "indirect", "valence_top_at": "Γ", "conduction_bottom_at": "near k = (0.04, 0, −0.3)", "least_direct_gap_eV": 0.81, "least_direct_gap_at": "near k = (0.04, 0, −0.3)", "band_gap_with_spin_orbit_eV": 0.76, "least_direct_gap_with_spin_orbit_eV": 0.81}, "ground_state": {"method": "r²SCAN+rVV10", "program": "dft", "energy_above_hull_meV_per_atom": 103, "band_gap_eV": 0.31, "band_gap_with_spin_orbit_eV": 0.32, "magnetic_order": "none"}, "notes_on_the_results": {"notes": ["At their nearest, the two edges' k-points lie 0.20 Å⁻¹ apart.", "The coupling changes the ground state's gap by at most a third, and on average narrows its direct gaps by under a third of the least one, so the bands are taken not to be inverted by it."]}, "run_times": {"this_property": ["HSE06 single point with band energies, 3 runs (12 atoms): from 34 s (30 k-points, bands at 9 k-points) to 48 s (70 k-points, bands at 9 k-points) on 16 vCPUs (Intel Xeon), summing to 2.1 min.", "HSE06 single point, 3 runs (12 atoms): from 19 s (30 k-points) to 26 s (70 k-points) on 16 vCPUs (Intel Xeon), summing to 64 s.", "HSE06+SOC single point with band energies (12 atoms, 48 k-points, bands at 2 k-points): 2.8 min on 32 vCPUs (Intel Xeon).", "Together these used 2.3 vCPU-hours."]}}